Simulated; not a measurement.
{"formula": "PaUS4", "space_group": "I4_1/amd", "property": "band gap", "method": {"name": "HSE06, without phonons or spin–orbit coupling", "program": "dft", "known_error": "We have no test on such magnets, and in our tests on four magnetic dioxides of actinides HSE06 missed the measured gap by 0.3 eV on average."}, "notes": ["HSE06 with spin–orbit coupling isn't set up here for magnets.", "Spin–orbit coupling, which is left out, splits a partly filled f shell, and may change this gap markedly.", "Coordinates of k are in the reciprocal axes of the conventional cell.", "The remaining notes are on the crystal's structure and ground state.", "Few compounds of Pa have been made, so a missing competing phase is likelier than usual.", "A partly filled 5f shell has several states in r²SCAN, and a calculation can end in one that is up to 0.1 eV per atom above the lowest, with another gap and another ranking of the magnetic orders.", "The ground state's moments on protactinium and uranium are the spins alone, without the orbital moments that spin–orbit coupling brings. The real moments on protactinium and uranium, and their order, may be quite different, or they may vanish.", "r²SCAN puts the filled 5f levels of protactinium and uranium too high and the empty ones too low, which can close a gap, and then makes its magnetic order unreliable.", "r²SCAN can give a metal moments that are too large, or that the real one lacks, and can choose the wrong order."], "caution": "Some of these results are doubtful; see the notes after them.", "values": {"band_gap_eV": 1.21, "gap_type": "direct", "valence_top_at": "zone-boundary point k = (0.5, 0.5, 0)", "conduction_bottom_at": "zone-boundary point k = (0.5, 0.5, 0)", "least_direct_gap_eV": 1.21, "band_gap_with_spin_orbit_eV": null}, "structure": {"origin_choice": 2, "cell": {"a": 6.538, "c": 13.036}, "sites": [["Pa", "4a", 0, 0.75, 0.125], ["U", "4b", 0, 0.25, 0.375], ["S", "16f", 0.2425, 0, 0]], "relaxed_in": "r²SCAN", "starting_structure": "a guess, made by putting other elements into another crystal's structure, and relaxing or resizing it with learned potentials"}, "ground_state": {"method": "r²SCAN", "program": "dft", "energy_above_hull_meV_per_atom": 0, "band_gap_eV": 0.0, "band_gap_with_spin_orbit_eV": 0.0, "magnetic_order": "ferromagnetic"}, "notes_on_the_results": {"notes": ["Both edges belong to the majority spin.", "HSE06's state is the lower of two that were found with the d or f orbitals filled differently, by 17 meV per atom.", "The structure was relaxed as a metal's, since r²SCAN leaves it no gap.", "The remaining notes are on the crystal's structure and ground state.", "Spin–orbit coupling takes the ground state's density of states at the Fermi level from 0.57 to 0.70 per eV per atom."]}, "run_times": {"this_property": ["HSE06 single point with band energies, 2 runs (12 atoms, 48 k-points, bands at 9 k-points, spin-polarised): 9.4 to 19 min each on 16 vCPUs (AMD EPYC).", "PBEsol+U single point, 2 runs (12 atoms, 16 k-points, spin-polarised): 20 to 31 s each on 4 vCPUs (AMD EPYC).", "PBEsol+U search for the lowest filling of the orbitals (12 atoms, 16 k-points, spin-polarised, light settings): 4.0 min on 4 vCPUs (AMD EPYC).", "Together these used 8.0 vCPU-hours."]}}